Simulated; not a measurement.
{"formula": "CaV2O4", "space_group": "Fddd", "property": "surface energy and band edges", "of": {"face": "(0 0 1)", "termination": "half a plane of Ca, with 2 O at 0.94 Å beneath it as cut"}, "method": {"name": "r²SCAN+U (U = 1 eV on V) on a slab", "program": "dft", "known_error": "Magnets with a gap are untested, and on ten faces of other crystals ionisation energies were on average 0.8 eV too low in r²SCAN and 0.4 eV off in HSE06, and up to 1.7 and 1.1 too low. No slab in those tests had a U."}, "notes": ["The slab was started in the crystal's magnetic order, and no other was tried at the face.", "The band edges are the crystal's own, and leave out the face's states in the gap.", "The moments are sizes, for each element's outermost atoms, however deep those lie. Each is within a sphere whose radius is about 0.4 of its atom's shortest bond, so a change in that bond at the face changes the value by that alone.", "The cut leaves half of one plane on each side, and a face that ends in a whole plane can have very different values.", "The cut breaks 11.1 V–O (2.11 Å) and 5.5 Ca–O (2.19 Å) bonds per nm², for the two new faces together.", "In the slab's middle, the orbitals that have a U started from the crystal's own filling. Near its faces they went on from a thinner slab's, which had started from that too. The free atoms were slightly shaken. The outer ions' other fillings weren't searched, and one may lie lower.", "The slab is bare and stoichiometric. A learned potential (PET-OMat) chose its cut and starting positions, from which r²SCAN+U relaxed it, with its middle held. A reconstruction may have been missed.", "The remaining notes are on the crystal's structure and ground state.", "In our tests on oxides, the gap in r²SCAN with a U missed measured ones by 0.5 eV on average, and was about as often too wide as too narrow.", "r²SCAN+U can choose the wrong magnetic order, or give one to a crystal that really has none."], "caution": "Some of these results are doubtful; see the notes after them.", "values": {"surface_energy_J_per_m2": 1.02, "ionisation_energy_eV": 3.78, "electron_affinity_eV": 2.62, "gap_at_face_eV": 0.96, "filled_surface_states_above_valence_top_eV": 0.2, "tensile_surface_stress_averaged_over_directions_N_per_m": -0.9, "outer_atoms_move_out_from_slab_middle_A": {"Ca": -1.28}, "moment_within_spheres_of_topmost_atoms_μB": {"V": 1.46}, "their_moment_within_spheres_in_the_crystal_μB": {"V": 1.55}}, "structure": {"origin_choice": 2, "cell": {"a": 8.215, "b": 8.777, "c": 9.33}, "sites": [["Ca", "8a", 0.125, 0.125, 0.125], ["V", "16d", 0.5, 0.5, 0.5], ["O", "32h", 0.0078, 0.0217, 0.7253]], "relaxed_in": "r²SCAN+U (U = 1 eV on V)", "starting_structure": "a calculated one from the Materials Project", "slab": {"atoms": 140, "thickness_A": 23.3, "surface_cell": {"a": 8.78, "b": 8.22, "gamma": 90.0}}}, "ground_state": {"method": "r²SCAN+U", "program": "dft", "energy_above_hull_meV_per_atom": 77, "magnetic_order": "antiferromagnetic"}, "notes_on_the_results": {"notes": ["Relaxing forms new Ca–O bonds of 2.16 Å in place of severed ones.", "It moves Ca atoms by up to 1.9 Å, so the values are of a face that has rearranged, and may no longer end as it was cut.", "A calculation of the band edges in HSE06 failed.", "The remaining notes are on the crystal's structure and ground state.", "The crystal's relaxation began in space group I4_1/amd with 14 atoms in the primitive cell, and didn't keep that symmetry.", "The crystal lies 77 meV per atom above another structure of this formula, one from the Materials Project in space group P2_1/c."]}, "run_times": {"this_property": ["The learned potential PET-OMat, first guess at the structure, which DFT may not use (28 atoms): 12 s on 4 vCPUs (AMD EPYC).", "The learned potential PET-OMat, screening and relaxations of candidate slabs, 4 runs: from 2.1 min (at most 96 atoms, 1 face) to 15 min (at most 200 atoms, 7 faces) on 16 vCPUs, summing to 27 min.", "r²SCAN+U relaxation in a fixed cell, 8 runs (spin-polarised): from 47 s (28 atoms, 54 k-points, 5 steps) to 31 min (140 atoms, 9 k-points, cell with vacuum, 6 steps) on 16 vCPUs, summing to 74 min.", "r²SCAN+U single point, 5 runs (28 atoms, spin-polarised): from 21 s (54 k-points) to 2.7 min (128 k-points) on 4 vCPUs, summing to 6.7 min.", "r²SCAN+U single point, 9 runs (spin-polarised): from 46 s (28 atoms, 105 k-points) to 57 min (140 atoms, 9 k-points, cell with vacuum) on 16 vCPUs, summing to 1.8 h.", "r²SCAN+U single point (112 atoms, 54 k-points, spin-polarised, cell with vacuum): 35 min on 32 vCPUs (Intel Xeon).", "r²SCAN+U single point with band energies (140 atoms, 16 k-points, bands at 20 k-points, spin-polarised, cell with vacuum): 34 min on 16 vCPUs (Intel Xeon).", "r²SCAN+U single point with band energies (28 atoms, 32 k-points, bands at 1 k-point, spin-polarised): 43 s on 4 vCPUs (Intel Xeon).", "HSE06 single point with band energies (28 atoms, 32 k-points, bands at 3 k-points, spin-polarised): 3.1 min on 16 vCPUs (AMD EPYC).", "HSE06 single point, with its SCF unconverged, 2 runs (84 atoms, 4 k-points, spin-polarised, cell with vacuum): 38 to 39 min each on 32 vCPUs (Intel Xeon).", "Together these used 127 vCPU-hours.", "These runs were for 5 cuts of its faces together."]}}